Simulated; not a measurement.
{"formula": "Sr2VS4", "space_group": "Pnn2", "property": "band gap", "method": {"name": "HSE06, without phonons or spin–orbit coupling", "program": "dft", "known_error": "In our tests on 44 magnetic insulators of 3d metals, HSE06 missed the measured gap, mostly an edge of absorption, by 0.7 eV on average, and was usually too wide."}, "notes": ["HSE06 can open a false gap in a magnetic chalcogenide, pnictide or intermetallic compound of V, Cr, Fe, Co or Ni that is really a metal, or make a real gap far too wide: in one of our tests three times the measured one.", "The remaining notes are on the crystal's structure and ground state.", "r²SCAN+rVV10 can choose the wrong magnetic order, or give one to a crystal that really has none."], "values": {"band_gap_eV": 1.77, "gap_type": "direct", "valence_top_at": "Γ", "conduction_bottom_at": "Γ", "least_direct_gap_eV": 1.77}, "structure": {"cell": {"a": 9.695, "b": 10.181, "c": 7.206}, "sites": [["Sr", "2a", 0, 0, 0], ["Sr", "2b", 0, 0.5, 0.449], ["Sr", "4c", 0.2456, 0.1903, 0.527], ["V", "4c", 0.2447, 0.7751, 0.5187], ["S", "4c", 0.0605, 0.784, 0.3365], ["S", "4c", 0.0666, 0.2761, 0.8515], ["S", "4c", 0.2388, 0.5817, 0.6611], ["S", "4c", 0.2403, 0.9313, 0.7353]], "relaxed_in": "r²SCAN+rVV10", "starting_structure": "a calculated one from the Open Quantum Materials Database"}, "ground_state": {"method": "r²SCAN+rVV10", "program": "dft", "energy_above_hull_meV_per_atom": 92, "band_gap_eV": 0.33, "magnetic_order": "ferromagnetic", "kind_of_order_is_decided_in_this_method": false}, "notes_on_the_results": {"notes": ["Both edges belong to the majority spin.", "The remaining notes are on the crystal's structure and ground state.", "The crystal's relaxation began in space group Ama2 with 14 atoms in the primitive cell, and didn't keep that symmetry."]}, "run_times": {"this_property": ["HSE06 single point with band energies (28 atoms, 12 k-points, bands at 6 k-points, spin-polarised): 80 s on 32 vCPUs (AMD EPYC)."]}}